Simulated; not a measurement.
{"formula": "Cs3Mo2O7Br", "space_group": "P6_3/mmc", "property": "elastic stiffness", "method": {"name": "r²SCAN, from the stresses under strains of about 1% with the atoms relaxed, at 0 K", "program": "dft", "known_error": "In our tests of r²SCAN on semiconductors and insulators without moments, the bulk modulus was typically 6% from the measured one (167 crystals), and the shear modulus 4%, mostly too high (57)."}, "notes": ["The constants are the independent ones, in Voigt's notation, with x along a and y in the plane of a and b.", "The first three moduli are a polycrystal's, as Hill's means of Reuss's and Voigt's bounds, and they give the sound speeds and the Debye temperature. The hydrostatic bulk modulus is a single crystal's, in the limit of zero pressure. The minimum conductivity is Cahill's estimate of what vibrations alone would carry in the same solid fully disordered, at high temperature, and isn't the crystal's.", "An elastically stable crystal can still have unstable vibrations.", "The remaining notes are on the crystal's structure and ground state.", "In a wide-gap oxide of Ti, V, Nb, Ta, Mo or W, the gap in r²SCAN is typically 0 to 15% below the measured edge of absorption, by our tests."], "values": {"bulk_modulus_GPa": 23.5, "shear_modulus_GPa": 11.1, "young_modulus_GPa": 28.8, "poisson_ratio": 0.3, "elastically_stable": true, "elastic_constants_GPa": {"C11": 31.3, "C12": 14.6, "C13": 17.3, "C33": 61.2, "C44": 12.3}, "density_g_per_cm3": 4.37, "hydrostatic_bulk_modulus_GPa": 22.3, "bulk_modulus_bounds_GPa": [22.3, 24.7], "shear_modulus_bounds_GPa": [10.6, 11.6], "universal_anisotropy_index": 0.53, "bulk_over_shear_modulus": 2.12, "young_moduli_along_x_y_z_GPa": [22.8, 22.8, 48.2], "linear_compressibilities_along_x_y_z_per_TPa": [19.9, 19.9, 5.11], "longitudinal_sound_speed_km_per_s": 2.96, "transverse_sound_speed_km_per_s": 1.59, "mean_sound_speed_km_per_s": 1.78, "debye_temperature_K": 187, "minimum_lattice_thermal_conductivity_W_per_m_K": 0.42}, "structure": {"cell": {"a": 6.428, "c": 16.622}, "sites": [["Cs", "2c", "1/3", "2/3", 0.25], ["Cs", "4f", "1/3", "2/3", 0.5419], ["Mo", "4e", 0, 0, 0.1363], ["O", "2b", 0, 0, 0.25], ["O", "12k", 0.1462, 0.2924, 0.0997], ["Br", "2d", "1/3", "2/3", 0.75]], "relaxed_in": "r²SCAN", "starting_structure": "a measured one from the Crystallography Open Database"}, "ground_state": {"method": "r²SCAN", "program": "dft", "energy_above_hull_meV_per_atom": 0, "magnetic_order": "none"}, "run_times": {"this_property": ["r²SCAN relaxation in a fixed cell for the elastic constants, 5 runs (26 atoms, 50 k-points): from 14 s (3 steps) to 30 s (6 steps) on 16 vCPUs (AMD EPYC), summing to 1.9 min."]}}